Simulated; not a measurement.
{"title": "Diffusion of Co through Ni₂Al₃, by Al vacancies", "series": ["Co in intermetallic compounds, on a host atom's site", "Guests in Ni₂Al₃, on the Al site"], "method": "Plane-wave PAW DFT in our DFT code, in a neutral periodic cell of the ideal crystal, of fixed size, at 0 K, with no zero-point energy or spin–orbit coupling. The learned potential PET-MAD-S 1.6 proposed starting structures, and gives none of the values. r²SCAN relaxed them with quicker settings: a 2×2×2 k-mesh, a smearing of 0.2 eV, coarser grids, larger cores for a host's late metals, and plane waves that fade out around 390 eV. r²SCAN's energies are single points at those structures, on a 6×6×6 mesh (interpolated from a coarser one) with that cutoff at 510 eV and a search for lower electronic and magnetic states, and are extrapolated from a smearing of 0.1 eV to none. PBEsol, RPBE and optB86b-vdW gave single points on the coarse mesh, with spin only where r²SCAN has moments and with those structures stretched to each one's own lattice, and take r²SCAN's correction for the mesh.", "search": "The potential found 46 forms and tried 170 paths between them. r²SCAN then made 25 relaxations, screened the saddles that could matter by single points, and made 12 climbing-image elastic bands, from bent starts. No saddle's vibrations were calculated. The search allows one vacancy, within 5.2 Å of the guest, and at most one host atom on a wrong site, so it leaves out clusters of vacancies. This is diffusion through the perfect lattice, while in a real film grain boundaries are often much faster.", "definitions": "The migration barrier is the highest saddle of the lowest path found on which the guest can travel without end, over the defect's lowest form. The pair has to travel as a whole, so the vacancy must also get round the guest, or leave it and come back. A binding energy is positive where the two attract. The activation energies are the highest saddle over the lone guest on its site, with and without the cost of making the vacancy, and hold at low temperature while few guests are paired. But where a vacancy costs less than the binding energy, most guests on these sites are paired in equilibrium, so the one with equilibrium vacancies counts from the pair, and equals the migration barrier. Clusters aren't allowed for. A guest that prefers another sort of site has to pay that difference too. A removed host atom goes to a reservoir at either of two limits. Each is where the host meets that pure element (face-centred cubic Ni; face-centred cubic Al) or, if that comes first, where the other element's vacancies cost nothing. Each method has its own limits, which are named as in r²SCAN. These are outer bounds, which ignore antisites, the host's other compounds and any that the guest would form. A relaxation volume is by how much the defect would swell the crystal at a fixed shape (which the bulk modulus also assumes), and directions are on the conventional cell's three axes.", "known_errors": "Against measurements, the main method's activation energies with equilibrium vacancies, taken at a pure element's chemical potential or midway between the two and not at these records' narrower limits, were 51% off on average (2.25 eV, and at worst 101% too high, for Mo in MoSi₂) for 10 cases in TiC, ZrC, NbC, NiAl, MoSi₂, TiSi₂, CoSi₂ and TiN, and 9 were too high. That misses our mark for the values. The other functionals erred alike. The cell's size and the search's limits explain a part. The rest, which wasn't tested, is probably that real samples are off stoichiometry, and diffuse by clusters of defects or along boundaries. So diffusion in a real film may be many decades faster. The barrier wasn't checked apart from the other terms. In tests, a final mesh 1.6 times as dense moved 9 barriers by 0.01 eV on average (0.4% of their size, and 0.03 eV at most), and 21 vacancies' formation energies by 0.03 eV on average (1.4% of their size, and 0.13 eV at most). Cells of twice the size moved 14 barriers by 0.09 eV on average (3.0% of their size, and 0.39 eV at most), and 12 vacancies' formation energies by 0.07 eV on average (2.3% of their size, and 0.29 eV at most). VASP in our DFT code's place moved 7 barriers by 0.01 eV on average (0.3% of their size, and 0.02 eV at most), and 4 vacancies' formation energies by 0.01 eV on average (0.3% of their size, and 0.02 eV at most). The search can miss a lower path or form. Of 53 routes that a test searched again, twice as hard and with other potentials, 4 ended with a saddle or a resting form over 0.1 eV lower, and 2 with one that much higher, by up to 23% of the barrier. Binding energies are less sure in proportion. The denser mesh moved 7 of them by 0.03 eV on average (9% of their size, and 0.06 eV at most), and the larger cells moved 10 by 0.04 eV (10%, and 0.14 eV at most).", "doubts": ["Some of these results are doubtful; see the notes after them."], "host": {"name": "Ni₂Al₃", "structure": "Ni₂Al₃ type", "space_group": "P-3m1 (164)", "r²SCAN lattice constants, Å": [4.005, 4.005, 4.869], "r²SCAN bulk modulus, GPa": 145, "supercell": "90 sites, at least 11.96 Å from their images", "formation energy, eV per atom": {"r²SCAN": -0.64, "PBEsol": -0.62, "RPBE": -0.6, "optB86b-vdW": -0.62}, "r²SCAN mean Bader charges, e": {"Ni": -2.75, "Al": 1.83}, "r²SCAN chemical potentials, in eV from the pure elements'": {"Ni-rich": {"Ni": 0.0, "Al": -1.06}, "Al-rich": {"Ni": -1.6, "Al": 0.0}}}, "values": {"migration barrier, eV": {"r²SCAN": 1.08, "PBEsol": 1.22, "RPBE": 0.97, "optB86b-vdW": 1.1}, "vacancy's formation energy, eV": {"against pure Al": {"r²SCAN": 3.22, "PBEsol": 3.15, "RPBE": 2.77, "optB86b-vdW": 2.96}, "Ni-rich": {"r²SCAN": 2.15, "PBEsol": 2.12, "RPBE": 1.78, "optB86b-vdW": 1.93}, "Al-rich": {"r²SCAN": 3.22, "PBEsol": 3.15, "RPBE": 2.77, "optB86b-vdW": 2.96}}, "activation energy with equilibrium vacancies, eV": {"Ni-rich": {"r²SCAN": 3.17, "PBEsol": 2.8, "RPBE": 2.5, "optB86b-vdW": 2.59}, "Al-rich": {"r²SCAN": 4.23, "PBEsol": 3.83, "RPBE": 3.49, "optB86b-vdW": 3.62}}, "binding energy of the lowest pair, eV": {"r²SCAN": 0.06, "PBEsol": 0.54, "RPBE": 0.26, "optB86b-vdW": 0.43}, "activation energy at a fixed concentration of vacancies, eV": {"r²SCAN": 1.02, "PBEsol": 0.68, "RPBE": 0.72, "optB86b-vdW": 0.66}, "the path's highest hop that moves the guest": {"in which": "the guest moves 2.39 Å", "its top over the lowest pair, eV": {"r²SCAN": 1.07, "PBEsol": 1.22, "RPBE": 0.94, "optB86b-vdW": 1.1}}, "directions": "That barrier is for travel within the (0 0 1) plane or any equivalent. A vacancy that goes further than 5.2 Å from the guest wasn't tried, and might open more directions at that barrier.", "migration barrier in all three dimensions (an upper bound), eV": {"r²SCAN": 1.12, "PBEsol": 1.45, "RPBE": 1.14, "optB86b-vdW": 1.32}, "agreement": "r²SCAN, PBEsol, RPBE and optB86b-vdW put the migration barrier from 0.97 to 1.22 eV, a spread of 23% of r²SCAN's value."}, "rates": {"about": "Each is log₁₀ of a rate in s⁻¹, as ν exp(−E/kT) with that functional's energy. ν is 4.7 THz, the frequency in a sine-shaped well of the limiting hop's r²SCAN height, length and mass. That leaves out the entropy and the number of equivalent hops, which can add two or more decades, and an error of 0.1 eV is 0.75 decades at 400 °C.", "one pair's passages over the highest saddle": {"100 °C": {"r²SCAN": -1.9, "PBEsol": -3.7, "RPBE": -0.5, "optB86b-vdW": -2.2}, "400 °C": {"r²SCAN": 4.6, "PBEsol": 3.6, "RPBE": 5.4, "optB86b-vdW": 4.4}, "800 °C": {"r²SCAN": 7.6, "PBEsol": 7.0, "RPBE": 8.1, "optB86b-vdW": 7.5}}}, "the lowest form, in r²SCAN": {"form": "The guest is on a site of Al, 0.08 Å from its centre. Empty or shared site: Ni (2.5 Å from the guest). An atom of Ni (3.9 Å from the guest) stands on a site of Al.", "guest's nearest atoms' distances, Å": {"Ni": [2.43, 2.45, 2.56, 2.6], "Al": [2.6, 2.61, 2.65, 2.66, 2.74, 2.86]}, "guest's Bader charge, e": -0.46, "guest's Bader volume, Å³": 17.1, "guest's moment, μB": 1.83, "relaxation volume, Å³": -10.2, "atoms around the guest (x y z from it, Å)": "Ni 0.03 -0.05 2.43; Ni 0.04 -0.08 -2.45; Ni 2.05 1.13 -1.04; Ni 0.01 -2.37 -1.06; Al -2.03 0.96 1.31; Al -1.98 -0.97 -1.39; Al 1.99 1.07 1.39; Al 0.02 -2.28 1.37; Al -0.03 2.17 -1.67; Al 2.02 -1.19 -1.64"}, "the highest saddle, in r²SCAN": {"on a hop in which": "an atom of Al moves 2.69 Å", "that atom's nearest atoms' distances, Å": {"Ni": [2.26, 2.27, 2.46], "Al": [2.68, 2.7, 2.93], "Co": [2.86]}, "guest's nearest atoms' distances, Å": {"Ni": [2.4, 2.44, 2.45, 2.5, 2.53], "Al": [2.68, 2.7, 2.71, 2.84, 2.86, 2.86]}, "guest's Bader charge, e": -0.04, "guest's Bader volume, Å³": 14.2, "guest's moment, μB": 1.95, "relaxation volume, Å³": -5.1, "atoms around the guest (x y z from it, Å)": "Ni -0.03 0.01 -2.40; Ni -1.91 1.17 -0.95; Ni 2.00 0.98 -1.01; Ni -0.04 -0.04 2.50; Ni -0.04 -2.34 -0.97; Al 1.97 1.08 1.47; Al -1.98 1.10 1.47; Al -0.04 -2.28 1.46; Al -2.02 -1.16 -1.62; Al 0.78 2.73 -0.27; Al 1.96 -1.23 -1.68"}, "path": {"about": "Energies here are r²SCAN's with the quicker settings, over form A, which is the lowest with the final ones. These hops can be repeated without end, and each round advances the guest by 3.47 Å along [2 1 0] on average.", "forms": {"A": {"energy, eV": 0.0, "form": "The guest is on a site of Al, 0.08 Å from its centre. Empty or shared site: Ni (2.5 Å from the guest). An atom of Ni (3.9 Å from the guest) stands on a site of Al."}, "B": {"energy, eV": 0.08, "form": "The guest is on a site of Al, 0.02 Å from its centre. Empty site: Al (3.9 Å from the guest)."}, "C": {"energy, eV": 0.18, "form": "The guest is on a site of Al, 0.06 Å from its centre. Empty site: Al (2.8 Å from the guest)."}, "D": {"energy, eV": 0.84, "form": "The guest lies off the sites, 2.35 Å from the nearest. Empty sites: Al (2.3 Å from the guest), Al (2.4 Å from the guest)."}, "E": {"energy, eV": 0.24, "form": "The guest is on a site of Al, 0.03 Å from its centre. Empty site: Al (2.9 Å from the guest)."}, "F": {"energy, eV": 0.21, "form": "The guest is on a site of Al, 0.05 Å from its centre. Empty site: Al (4.0 Å from the guest)."}, "G": {"energy, eV": 0.29, "form": "The guest is on a site of Al, 0.09 Å from its centre. Empty site: Al (2.6 Å from the guest)."}}, "hops": [{"from": "B", "to": "C", "in which": "an atom of Al moves 2.42 Å", "top, eV": 0.81}, {"from": "C", "to": "D", "in which": "the guest moves 2.3 Å", "top, eV": 0.93}, {"from": "D", "to": "E", "in which": "the guest moves 2.39 Å", "top, eV": 1.13}, {"from": "E", "to": "F", "in which": "an atom of Al moves 2.69 Å", "top, eV": 1.11}, {"from": "F", "to": "G", "in which": "an atom of Al moves 2.5 Å", "top, eV": 0.99}, {"from": "G", "to": "F", "in which": "an atom of Al moves 2.5 Å", "top, eV": 0.99}, {"from": "F", "to": "E", "in which": "an atom of Al moves 2.69 Å", "top, eV": 1.11}, {"from": "E", "to": "D", "in which": "the guest moves 2.39 Å", "top, eV": 1.13}, {"from": "D", "to": "C", "in which": "the guest moves 2.3 Å", "top, eV": 0.93}, {"from": "C", "to": "B", "in which": "an atom of Al moves 2.42 Å", "top, eV": 0.81}]}, "notes_on_the_results": {"doubts": ["A host atom's hop limits the path, and atoms can take wrong sites well under its top. Cycles with two host atoms on wrong sites weren't tried, so the barrier is an upper bound.", "The host's atoms are arranged otherwise in the lowest pair than round the lone vacancy. The other methods take r²SCAN's choice for each, which may itself make their binding energies differ."]}, "run_times": ["r²SCAN relaxation of the perfect supercell, in our DFT code (90 atoms): 26 s on 16 vCPUs (AMD EPYC).", "r²SCAN single points at the full cutoff, on the fine mesh with a search for lower electronic states, and on the coarse mesh, in our DFT code, 11 runs (89 to 90 atoms): 25 to 85 s each on one H100.", "single points in PBEsol, RPBE, optB86b-vdW, in our DFT code, 4 runs (89 to 90 atoms): 9 to 108 s each on one H100.", "relaxations of a reference crystal or molecule in each functional, in our DFT code, 8 runs (1 to 5 atoms): 6 to 34 s each on 8 vCPUs (AMD EPYC, Intel Xeon).", "a search for forms and paths with the learned potential PET-MAD-S 1.6, which only proposes structures (89 atoms): 1,293 s on 8 vCPUs (Intel Xeon).", "a stretch of the search for the lowest path, which is many r²SCAN relaxations and elastic bands, in our DFT code (89 atoms): 428 s on one H100.", "a search for single sites' forms with the learned potential PET-MAD-S 1.6, which only proposes structures, 2 runs (89 to 90 atoms): 60 to 449 s each on 4 vCPUs (AMD EPYC, Intel Xeon).", "r²SCAN relaxations of one site, in our DFT code, 2 runs (89 to 90 atoms): 207 to 208 s each on 8 vCPUs (AMD EPYC, AMD EPYC 9755)."]}